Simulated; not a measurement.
{"formula": "LaYZnAl", "space_group": "F-43m", "property": "Bader charges", "method": {"name": "r²SCAN, with Bader's analysis of the density", "program": "our DFT code", "known_error": "In our tests on over 100 crystals, our DFT code's and VASP's mean charges of an element differed by 0.01 e in the median, and by about 0.3 e at most, in perchlorates, where our DFT code's match a calculation with all the electrons."}, "notes": ["A Bader charge is not an oxidation state: in a salt it's usually smaller, and in an alloy it also counts how the atoms share the space.", "Our own script averages the atoms' charges, and gives any maximum of the density on a bond between two like atoms of a non-metal or metalloid to those atoms.", "Electrons between the atoms, as in an electride, count as an atom's unless the density has a maximum there."], "structure": {"cell": {"a": 7.4}, "sites": [["La", "4a", 0, 0, 0], ["Y", "4b", 0.5, 0.5, 0.5], ["Zn", "4c", 0.25, 0.25, 0.25], ["Al", "4d", 0.75, 0.75, 0.75]], "relaxed_in": "r²SCAN", "starting_structure": "a calculated one from the Alexandria database"}, "values": {"mean_charges_e": {"La": 1.08, "Y": 1.45, "Zn": -1.01, "Al": -1.51}, "mean_basin_volumes_Å3": {"La": 24.9, "Y": 18.6, "Zn": 26.0, "Al": 31.9}}, "ground_state": {"method": "r²SCAN", "program": "our DFT code", "energy_above_hull_meV_per_atom": 47, "magnetic_order": "none"}, "run_times": {"this_property": ["Our DFT code, r²SCAN single point with Bader charges (4 atoms, 13×13×13 k-mesh): 12 s on 4 vCPUs (AMD EPYC)."]}}